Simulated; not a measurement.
{"title": "First ligand exchange, on α-cristobalite SiO₂(101) with 4.9 single silanols per nm²: SbCl₃ binds at O–H and loses Cl as HCl", "sort": "first ligand exchange", "process": "Steps of this sort occur in a precursor's half-cycle of atomic layer deposition. These molecules and this surface are one of many combinations that were calculated for comparison, and need not be a working process.", "equation": "O–H* + SbCl₃ → O–SbCl₂* + HCl", "notation": "A star marks what is bound to the surface.", "surface": "α-cristobalite SiO₂(101) with 4.9 single silanols per nm²", "molecules": ["SbCl₃, antimony trichloride", "HCl, hydrogen chloride"], "series": [{"series": "on several surfaces: SbCl₃ binds at X–H and loses Cl as HCl", "what_changes": "the surface", "here": "α-cristobalite SiO₂(101) with 4.9 single silanols per nm²"}, {"series": "on α-cristobalite SiO₂(101) with 4.9 single silanols per nm²: MCl₃ binds at O–H and loses Cl as HCl", "what_changes": "the central atom M", "here": "Sb"}, {"series": "on α-cristobalite SiO₂(101) with 4.9 single silanols per nm²: SbL₃ binds at O–H and loses L as HL", "what_changes": "the ligand L", "here": "Cl"}], "method": {"slab": "The slab was cut from the bulk crystal, with two sheets of tetrahedra. Its lowest layers are held at the bulk's places, and their cut bonds are capped with H. Its top was annealed with the learned potential PET-MAD-S 1.6, and r²SCAN+rVV10 then chose among several forms. The cell has r²SCAN+rVV10's own lattice constants. For this record DFT relaxed all but the 40 held atoms of the slab's 112 (Si₃₂H₁₆O₆₄), in a periodic cell of 12.86 by 12.86 Å at 99° (1.63 nm²) that is 25 Å high.", "dft": "Plane-wave PAW DFT in our DFT code, with a cutoff of 540 eV (around which the plane waves fade out), the Γ point alone, Gaussian smearing of 0.01 eV and a dipole correction. Each gas is one molecule in a box, at the same cutoff. Structures were converged on r²SCAN+rVV10's own forces, to 0.03 eV/Å unless a doubt says otherwise, by our optimiser, in which a learned potential only chooses the next point. Each energy is then a single point with a search for lower electronic states, magnetic ones included. The values in HSE06-D3(BJ), rev-vdW-DF2, RPBE and ωB97M-V are such single points on r²SCAN+rVV10's structures, and not those methods' own minima or saddles. RPBE has no dispersion term, so can put a state that dispersion binds, as it does a large adsorbed molecule, far too high.", "search": "Paths were searched with the potential PET-MAD (PET-MAD-S 1.6, learned from r²SCAN without spin), with D3(BJ) added. From 16 choices of reacting atoms it relaxed 252 poses with the bonds half made, tried to climb from 40 of them to saddles, and drove the bonds from 20 other starts, and found 51 paths, repeats included. The choices were of these sorts: at an OH bonded to one Si, with that group's own hydrogen; at an OH bonded to one Si, with the proton of a neighbour, an OH bonded to one Si; at an OH bonded to one Si, with that group's own hydrogen, from a start that also touches an OH bonded to one Si. A second learned potential made 178 further searches for saddles and relaxed 200 poses of the adsorbed gas. 9 of the lowest paths were then tried in DFT. The record gives one that runs downhill from the gas if there is one, and otherwise the lowest, preferring those without side reactions. Each saddle has a negative curvature in DFT, and was followed down on both sides. A lower path, or another reaction altogether, may exist. Any barrier between the gas and the path's start wasn't searched for in DFT.", "clusters": "A value “on a cluster” is the slab's in ωB97M-V, plus the named method's less ωB97M-V's on H4Cl3OSbSi, which is cut from each structure around the reacting atoms, with H on its 3 cut bonds. A gas is its own cluster. Those runs are our DFT code's, all-electron and scalar-relativistic, with the functionals in x2c-TZVPPall with added diffuse functions, and with no counterpoise correction. CCSD(T) is on restricted Hartree–Fock orbitals, with a frozen core and frozen natural orbitals, in x2c-TZVPPall, and MP2 adds the step to x2c-QZVPPall with diffuse functions, without extrapolating. Whatever the cluster leaves out, such as most of a molecule's binding by dispersion, stays the hybrid's. As a test of the cut, the change from r²SCAN+rVV10 to ωB97M-V in the barrier differs by 0.02 eV between cluster and slab, or 4% of that value.", "zero_point_terms": "They are harmonic, from the vibrations of 7 atoms at and around the reacting bonds, with all the others held. Each is for r²SCAN+rVV10's own states, and needn't suit a method whose value is between others.", "warnings": "The optimiser's points go through the program's interface for dynamics, which can warn of a trajectory's energy whenever the search jumps to an unrelated structure. A real change of electronic state at a given structure shows against its single point, and is then listed as a doubt."}, "known_errors": ["This sort of step missed our check against measurements. Against 4 measured apparent activation energies, of silanes with silica's OH and of water with Al–CH₃, with zero-point terms added, r²SCAN+rVV10 was off by 0.27 eV on average (31% of their mean size), and too low in 2. On the same structures the error was 0.26 eV (30%) in HSE06-D3(BJ), 0.28 eV (33%) in rev-vdW-DF2, 0.48 eV (56%) in RPBE. Of 5 differences over 0.3 eV between those cases, r²SCAN+rVV10 had the right sign in 3, and was off by 0.45 eV (55%) on average. One reference was measured in supercritical CO₂, and one is our slope through two measured rates. No barrier of a metal precursor, or on a nitride, was checked. As a rough test of energies, one molecule's ligand exchanges in r²SCAN+rVV10 released this share of a whole cycle's measured heat, which includes the film's condensation: 72% for Al₂O₃.", "In 97 random steps of this kind, searched with one potential, a second search with twice the tries found a path more than 0.1 eV lower, or one with no barrier, in 16, where barriers averaged 0.9 eV. Three slower ones hadn't ended, and neither search can find a mechanism that wasn't among its routes.", "On our structures, mostly of non-metals, VASP's single points repeated 133 of r²SCAN+rVV10's barriers to 0.008 eV on average (1% of their mean size), and 159 reaction energies to 0.012 eV (1%). A finer k-mesh moved such values by under 0.01 eV on average (under 1%), and by 0.17 eV at most.", "Energies are electronic ones, extrapolated to no smearing, with no zero-point, thermal or entropy terms and no spin–orbit coupling. They hold for this slab and coverage, and the slab's size wasn't varied for this case."], "reacting_bonds": {"site_and_mechanism": "at an OH bonded to one Si, with that group's own hydrogen", "bonds_to_form": ["H109–Cl114", "Sb113–O105"], "bonds_to_break": ["O105–H109"], "bonds_free_to_break_or_stay": ["Sb113–Cl114"]}, "outcome": "Two saddles were found on the path. The path's largest rise is from the adsorbed complex to the products apart.", "values": [{"quantity": "barrier", "definition": "The energy of saddle 1 less that of the adsorbed complex. It's the path's largest rise from a minimum to a later saddle. The path itself starts 0.05 eV above the latter, and no barrier between those two was calculated. In HSE06-D3(BJ), rev-vdW-DF2 and RPBE, another of the path's saddles or minima gives a larger value, which is the one given.", "eV": {"r²SCAN+rVV10": 0.56, "CCSD(T) on a cluster": 0.67, "HSE06-D3(BJ)": 0.62, "rev-vdW-DF2": 0.56, "RPBE": 0.85, "ωB97M-V": 0.63}, "agreement": "The slab's 4 methods with dispersion span 0.07 eV, or 12% of r²SCAN+rVV10's value.", "zero_point_term_to_add_eV": {"r²SCAN+rVV10": 0.01}}, {"quantity": "saddle's energy from the gas", "definition": "The energy of saddle 1 less that of the reactants apart. It's negative where the saddle lies below the gas's level. In HSE06-D3(BJ), rev-vdW-DF2 and RPBE, another of the path's saddles or minima gives a larger value, which is the one given.", "eV": {"r²SCAN+rVV10": -0.11, "CCSD(T) on a cluster": 0.0, "HSE06-D3(BJ)": -0.17, "rev-vdW-DF2": -0.03, "RPBE": 0.93, "ωB97M-V": -0.05}, "agreement": "The slab's 4 methods with dispersion agree on the sign, and span 0.14 eV, or 127% of r²SCAN+rVV10's value. RPBE, without dispersion, has the opposite sign to r²SCAN+rVV10.", "zero_point_term_to_add_eV": {"r²SCAN+rVV10": 0.01}}, {"quantity": "reverse barrier, out of an earlier well", "definition": "The energy of saddle 1 less that of intermediate 1. It's the largest such rise on the way back from the path's end. In CCSD(T) on a cluster and RPBE, another of the path's saddles or minima gives a larger value, which is the one given. Intermediate 1 comes before the step's own change is complete, and from the path's end back to it the largest rise is only 0.03 eV in r²SCAN+rVV10.", "eV": {"r²SCAN+rVV10": 0.16, "CCSD(T) on a cluster": 0.23, "HSE06-D3(BJ)": 0.13, "rev-vdW-DF2": 0.08, "RPBE": 0.1, "ωB97M-V": 0.17}, "agreement": "The slab's 4 methods with dispersion span 0.09 eV, or 56% of r²SCAN+rVV10's value.", "zero_point_term_to_add_eV": {"r²SCAN+rVV10": 0.0}}, {"quantity": "largest rise", "definition": "Each method's own largest rise from one state to a later one, between the reactants and the products, among the states that it calculated. In r²SCAN+rVV10 it's from the adsorbed complex to the products apart.", "eV": {"r²SCAN+rVV10": 0.88, "CCSD(T) on a cluster": 0.75, "HSE06-D3(BJ)": 0.9, "rev-vdW-DF2": 0.87, "RPBE": 0.93, "ωB97M-V": 0.81}, "agreement": "The slab's 4 methods with dispersion span 0.09 eV, or 10% of r²SCAN+rVV10's value.", "zero_point_term_to_add_eV": {"r²SCAN+rVV10": -0.13}}, {"quantity": "adsorption energy", "definition": "The energy of the adsorbed complex less that of the reactants apart. It's negative where the gas binds, before it reacts. Only places near the reacting sites were searched.", "eV": {"r²SCAN+rVV10": -0.67, "CCSD(T) on a cluster": -0.67, "HSE06-D3(BJ)": -0.8, "rev-vdW-DF2": -0.6, "RPBE": 0.09, "ωB97M-V": -0.68}, "agreement": "The slab's 4 methods with dispersion agree on the sign, and span 0.20 eV, or 30% of r²SCAN+rVV10's value. RPBE, without dispersion, has the opposite sign to r²SCAN+rVV10.", "zero_point_term_to_add_eV": {"r²SCAN+rVV10": 0.01}}, {"quantity": "reaction energy", "definition": "The energy of the products apart less that of the reactants apart. It's negative where the step releases energy. The surface after was relaxed from this path's end, and may not be in its lowest form.", "eV": {"r²SCAN+rVV10": 0.21, "CCSD(T) on a cluster": 0.09, "HSE06-D3(BJ)": 0.1, "rev-vdW-DF2": 0.27, "RPBE": 0.65, "ωB97M-V": 0.13}, "agreement": "The slab's 4 methods with dispersion agree on the sign, and span 0.17 eV, or 81% of r²SCAN+rVV10's value. RPBE, without dispersion, has the same sign as r²SCAN+rVV10.", "zero_point_term_to_add_eV": {"r²SCAN+rVV10": -0.12}}, {"quantity": "reaction energy to the lowest product found", "definition": "The same equation's energy, to the lowest product of a separate search over sites and conformers, which a learned potential proposed and DFT relaxed. No path to that product was calculated. This case's series take this value. Its route or site, before it relaxed: at an OH bonded to one Si, with the proton of a neighbour, an OH bonded to one Si. In it O98 is bonded to Si74 and Sb113; H102 is bonded to O105; O105 is bonded to H102 and Si81; Sb113 is bonded to O98, Cl114 and Cl116.", "eV": {"r²SCAN+rVV10": -0.03, "HSE06-D3(BJ)": -0.12, "rev-vdW-DF2": 0.04, "RPBE": 0.46, "ωB97M-V": -0.12}, "agreement": "The slab's 4 methods with dispersion disagree on the sign, and span 0.16 eV."}, {"quantity": "reaction energy before anything leaves", "definition": "The energy of the path's end less that of the reactants apart.", "eV": {"r²SCAN+rVV10": -0.18, "CCSD(T) on a cluster": -0.23, "HSE06-D3(BJ)": -0.23, "rev-vdW-DF2": -0.05, "RPBE": 0.83, "ωB97M-V": -0.2}, "agreement": "The slab's 4 methods with dispersion agree on the sign, and span 0.18 eV, or 100% of r²SCAN+rVV10's value. RPBE, without dispersion, has the opposite sign to r²SCAN+rVV10.", "zero_point_term_to_add_eV": {"r²SCAN+rVV10": -0.06}}, {"quantity": "desorption energy of what leaves", "definition": "The energy of the products apart less that of the path's end. It includes the surface's relaxation afterwards, and no barrier to it was searched for.", "eV": {"r²SCAN+rVV10": 0.39, "CCSD(T) on a cluster": 0.32, "HSE06-D3(BJ)": 0.34, "rev-vdW-DF2": 0.32, "RPBE": -0.18, "ωB97M-V": 0.33}, "agreement": "The slab's 4 methods with dispersion agree on the sign, and span 0.07 eV, or 18% of r²SCAN+rVV10's value. RPBE, without dispersion, has the opposite sign to r²SCAN+rVV10.", "zero_point_term_to_add_eV": {"r²SCAN+rVV10": -0.06}}], "rate_constants": {"about": "log₁₀ of rates in s⁻¹ over one saddle at one site, by harmonic transition-state theory. Each takes its method's energies, and r²SCAN+rVV10's quantum vibrations of the atoms that the zero-point terms cover, with those under 50 cm⁻¹ raised to that. The spread is that of the methods with dispersion. It isn't the whole error, since tunnelling, other paths, anharmonic motion and the other atoms' entropy are left out. None is given where a barrier is too low for the theory, or from a molecule that the method binds by under 3kT. They haven't been checked against measurements, and aren't rates of growth or etching.", "tables": [{"of": "From the gas over saddle 1. It's for a free site and an ideal gas at 1 Torr, and holds while adsorbed molecules mostly desorb again. None is given where they would mostly fill the site. In HSE06-D3(BJ), rev-vdW-DF2 and RPBE another saddle or minimum gives a larger rise, so there the step is probably slower. The products lie above this saddle, so the whole step can be far slower.", "rates": [{"celsius": 100, "log10_per_second": {"r²SCAN+rVV10": 0.8, "CCSD(T) on a cluster": -0.6, "HSE06-D3(BJ)": 2.2, "rev-vdW-DF2": 0.5, "RPBE": -9.6, "ωB97M-V": 0.0}, "spread_in_decades": 2.8}, {"celsius": 200, "log10_per_second": {"r²SCAN+rVV10": 0.7, "CCSD(T) on a cluster": -0.5, "HSE06-D3(BJ)": 1.8, "rev-vdW-DF2": 0.4, "RPBE": -7.6, "ωB97M-V": 0.1}, "spread_in_decades": 2.3}, {"celsius": 300, "log10_per_second": {"r²SCAN+rVV10": 0.6, "CCSD(T) on a cluster": -0.3, "HSE06-D3(BJ)": 1.5, "rev-vdW-DF2": 0.4, "RPBE": -6.2, "ωB97M-V": 0.1}, "spread_in_decades": 1.8}, {"celsius": 400, "log10_per_second": {"r²SCAN+rVV10": 0.6, "CCSD(T) on a cluster": -0.2, "HSE06-D3(BJ)": 1.4, "rev-vdW-DF2": 0.4, "RPBE": -5.2, "ωB97M-V": 0.2}, "spread_in_decades": 1.6}]}, {"of": "From the adsorbed complex over saddle 1. The molecule can desorb instead, so this doesn't rank gases by how readily they react. In HSE06-D3(BJ), rev-vdW-DF2 and RPBE another saddle or minimum gives a larger rise, so there the step is probably slower. The products lie above this saddle, so the whole step can be far slower.", "rates": [{"celsius": 100, "log10_per_second": {"r²SCAN+rVV10": 4.2, "CCSD(T) on a cluster": 2.8, "HSE06-D3(BJ)": 3.8, "rev-vdW-DF2": 4.8, "RPBE": null, "ωB97M-V": 3.3}, "spread_in_decades": 2.0}, {"celsius": 200, "log10_per_second": {"r²SCAN+rVV10": 5.8, "CCSD(T) on a cluster": 4.6, "HSE06-D3(BJ)": 5.5, "rev-vdW-DF2": 6.3, "RPBE": null, "ωB97M-V": 5.1}, "spread_in_decades": 1.7}, {"celsius": 300, "log10_per_second": {"r²SCAN+rVV10": 6.8, "CCSD(T) on a cluster": 5.9, "HSE06-D3(BJ)": 6.6, "rev-vdW-DF2": 7.2, "RPBE": null, "ωB97M-V": 6.2}, "spread_in_decades": 1.3}, {"celsius": 400, "log10_per_second": {"r²SCAN+rVV10": 7.5, "CCSD(T) on a cluster": 6.7, "HSE06-D3(BJ)": 7.3, "rev-vdW-DF2": 7.9, "RPBE": null, "ωB97M-V": 7.0}, "spread_in_decades": 1.2}]}, {"of": "Backwards from intermediate 1 over saddle 1. In CCSD(T) on a cluster and RPBE another saddle or minimum gives a larger rise, so there the step is probably slower.", "rates": [{"celsius": 100, "log10_per_second": {"r²SCAN+rVV10": 10.3, "CCSD(T) on a cluster": 10.1, "HSE06-D3(BJ)": 10.7, "rev-vdW-DF2": 11.3, "RPBE": null, "ωB97M-V": 10.2}, "spread_in_decades": 1.2}, {"celsius": 200, "log10_per_second": {"r²SCAN+rVV10": 10.8, "CCSD(T) on a cluster": 10.6, "HSE06-D3(BJ)": 11.1, "rev-vdW-DF2": 11.6, "RPBE": null, "ωB97M-V": 10.7}, "spread_in_decades": 1.0}, {"celsius": 300, "log10_per_second": {"r²SCAN+rVV10": 11.1, "CCSD(T) on a cluster": null, "HSE06-D3(BJ)": 11.4, "rev-vdW-DF2": 11.8, "RPBE": null, "ωB97M-V": 11.0}}, {"celsius": 400, "log10_per_second": {"r²SCAN+rVV10": 11.3, "CCSD(T) on a cluster": null, "HSE06-D3(BJ)": 11.5, "rev-vdW-DF2": 11.9, "RPBE": null, "ωB97M-V": 11.3}}]}]}, "states": {"about": "All of these are r²SCAN+rVV10's, unless a key names another method. An atom's number is its place in the cell, and a bonded neighbour is any atom within about 1.3 times the sum of the covalent radii, which at a saddle can be a mere contact. Energies count from the surface before the step, with any arriving gas far away. An imaginary wavenumber is from DFT's curvature along a direction that the optimiser's model gave, so its size is a lower limit. Stiff vibrations are the harmonic ones above 1300 cm⁻¹, of the atoms around the reacting bonds alone. A slab's gap and edges are those of the whole thin slab at its k-points, surface states and underside included, so they aren't the material's own. Where a molecule has no bound empty level, its LUMO is a state of its box. The dipole is the whole cell's, and is positive where its positive end is on top.", "in_order": [{"state": "the surface before the step", "is": "a minimum", "lengths_Å": {"O105–H109": 0.96}, "stiff_vibrations_per_cm": [3805], "bonded_neighbours_Å": {"O105": "H109 0.96, Si81 1.63", "H109": "O105 0.96"}, "bader_charges_e": {"O105": -1.45, "H109": 0.62}, "gap_eV": {"r²SCAN+rVV10": 6.72, "HSE06-D3(BJ)": 7.77}, "band_edges_from_the_vacuum_eV": {"r²SCAN+rVV10": {"highest_filled": -8.31, "lowest_empty": -1.59}, "HSE06-D3(BJ)": {"highest_filled": -9.17, "lowest_empty": -1.4}}, "dipole_e_Å": -0.08}, {"state": "the arriving gas", "is": "a molecule of SbCl₃", "lengths_Å": {"Sb113–Cl114": 2.34}, "bonded_neighbours_Å": {"Sb113": "Cl116 2.34, Cl115 2.34, Cl114 2.34", "Cl114": "Sb113 2.34"}, "bader_charges_e": {"Sb113": 1.61, "Cl114": -0.54}, "homo_lumo_gap_eV": {"r²SCAN+rVV10": 5.18, "HSE06-D3(BJ)": 5.82}}, {"state": "the adsorbed complex", "is": "a minimum off the path, the lowest that was found with the gas whole, which may lie at another site", "energy_eV": -0.67, "lengths_Å": {"Sb113–Cl114": 2.36, "Sb113–O97": 2.69, "Cl116–H102": 2.28}, "stiff_vibrations_per_cm": [3840], "bonded_neighbours_Å": {"O97": "H101 0.97, Si73 1.64", "H102": "O98 0.97", "Sb113": "Cl114 2.36, Cl115 2.36, Cl116 2.43", "Cl114": "Sb113 2.36", "Cl116": "Sb113 2.43"}, "bader_charges_e": {"O97": -1.47, "H102": 0.63, "Sb113": 1.7, "Cl114": -0.55, "Cl116": -0.59, "sum over the atoms from the gas": 0.01}, "gap_eV": {"r²SCAN+rVV10": 4.94, "HSE06-D3(BJ)": 5.65}, "dipole_e_Å": -0.54}, {"state": "the path's start", "is": "a minimum", "energy_eV": -0.62, "lengths_Å": {"H109–Cl114": 2.5, "Sb113–O105": 2.94, "O105–H109": 0.97, "Sb113–Cl114": 2.41}}, {"state": "saddle 1", "is": "a saddle", "energy_eV": -0.11, "lengths_Å": {"H109–Cl114": 2.16, "Sb113–O105": 2.48, "O105–H109": 0.98, "Sb113–Cl114": 2.66}, "angles_deg": {"O105–H109–Cl114": 128, "Sb113–Cl114–H109": 69, "H109–O105–Sb113": 96, "Cl114–Sb113–O105": 68}, "imaginary_wavenumber_per_cm": 38, "stiff_vibrations_per_cm": [3520], "bonded_neighbours_Å": {"O105": "H109 0.98, Si81 1.65, Sb113 2.48", "H109": "O105 0.98", "Sb113": "Cl115 2.35, Cl116 2.41, Cl114 2.66, O105 2.48", "Cl114": "Sb113 2.66"}, "bader_charges_e": {"O105": -1.45, "H109": 0.63, "Sb113": 1.75, "Cl114": -0.65}, "gap_eV": {"r²SCAN+rVV10": 3.79, "HSE06-D3(BJ)": 4.47}, "dipole_e_Å": -0.48}, {"state": "intermediate 1", "is": "a minimum", "energy_eV": -0.27, "lengths_Å": {"H109–Cl114": 2.0, "Sb113–O105": 2.19, "O105–H109": 1.0, "Sb113–Cl114": 2.85}, "stiff_vibrations_per_cm": [3049], "bonded_neighbours_Å": {"O105": "H109 1.00, Si81 1.68, Sb113 2.19", "H109": "O105 1.00", "Sb113": "O105 2.19, Cl115 2.33, Cl116 2.40, Cl114 2.85", "Cl114": "Sb113 2.85"}, "bader_charges_e": {"O105": -1.43, "H109": 0.64, "Sb113": 1.78, "Cl114": -0.68}, "gap_eV": {"r²SCAN+rVV10": 4.24, "HSE06-D3(BJ)": 4.94}, "dipole_e_Å": -0.27}, {"state": "saddle 2", "is": "a saddle", "energy_eV": -0.14, "lengths_Å": {"H109–Cl114": 1.46, "Sb113–O105": 2.07, "O105–H109": 1.34, "Sb113–Cl114": 3.32}, "angles_deg": {"O105–H109–Cl114": 163, "Sb113–Cl114–H109": 47, "H109–O105–Sb113": 94, "Cl114–Sb113–O105": 56}, "imaginary_wavenumber_per_cm": 235, "bonded_neighbours_Å": {"O105": "Si81 1.65, Sb113 2.07", "H109": "Cl114 1.46", "Sb113": "O105 2.07, Cl115 2.34, Cl116 2.36", "Cl114": "H109 1.46"}, "bader_charges_e": {"O105": -1.44, "H109": 0.5, "Sb113": 1.81, "Cl114": -0.56}, "gap_eV": {"r²SCAN+rVV10": 5.1, "HSE06-D3(BJ)": 5.85}, "dipole_e_Å": -0.15}, {"state": "the path's end", "is": "a minimum", "energy_eV": -0.18, "lengths_Å": {"H109–Cl114": 1.32, "Sb113–O105": 2.0, "O105–H109": 1.82, "Sb113–Cl114": 3.51}, "stiff_vibrations_per_cm": [2440], "bonded_neighbours_Å": {"O105": "Si81 1.63, Sb113 2.00", "H109": "Cl114 1.32", "Sb113": "O105 2.00, Cl115 2.35, Cl116 2.37", "Cl114": "H109 1.32"}, "bader_charges_e": {"O105": -1.48, "H109": 0.39, "Sb113": 1.8, "Cl114": -0.4}, "gap_eV": {"r²SCAN+rVV10": 5.13, "HSE06-D3(BJ)": 5.87}, "dipole_e_Å": -0.1}, {"state": "the surface after the step", "is": "a minimum", "lengths_Å": {"Sb113–O105": 1.95}, "bonded_neighbours_Å": {"O105": "Si81 1.61, Sb113 1.95", "Sb113": "O105 1.95, Cl115 2.36, Cl116 2.39"}, "bader_charges_e": {"O105": -1.48, "Sb113": 1.81}, "gap_eV": {"r²SCAN+rVV10": 5.13, "HSE06-D3(BJ)": 5.82}, "band_edges_from_the_vacuum_eV": {"r²SCAN+rVV10": {"highest_filled": -7.52, "lowest_empty": -2.39}, "HSE06-D3(BJ)": {"highest_filled": -8.0, "lowest_empty": -2.18}}, "dipole_e_Å": -0.07}, {"state": "the leaving gas", "is": "a molecule of HCl", "lengths_Å": {"H109–Cl114": 1.28}, "stiff_vibrations_per_cm": [2971], "bonded_neighbours_Å": {"H109": "Cl114 1.28", "Cl114": "H109 1.28"}, "bader_charges_e": {"H109": 0.29, "Cl114": -0.29}, "homo_lumo_gap_eV": {"r²SCAN+rVV10": 7.77, "HSE06-D3(BJ)": 8.29}}]}, "structures": {"about": "Positions in Å of the reacting groups and the atoms that hold them, with the vacuum along +z. The slab is periodic in its plane, so two bonded atoms may be printed a cell apart. The minima and saddles are r²SCAN+rVV10's.", "the path's start": "Si81 5.11 12.36 12.80; O105 4.94 11.77 14.30; H109 4.07 11.45 14.57; Sb113 6.17 9.63 15.89; Cl114 3.83 9.77 16.41; Cl115 6.33 7.35 16.62; Cl116 6.89 10.58 17.92", "saddle 1": "Si81 5.14 12.31 12.76; O105 5.01 11.71 14.29; H109 4.13 11.39 14.58; Sb113 6.33 10.07 15.60; Cl114 3.71 9.80 15.98; Cl115 6.52 10.10 17.94; Cl116 7.88 11.90 15.43", "saddle 2": "Si81 5.14 12.20 12.78; O105 5.10 11.52 14.29; H109 4.07 10.86 14.81; Sb113 6.51 10.58 15.48; Cl114 3.25 9.94 15.61; Cl115 5.92 11.86 17.35; Cl116 8.38 11.91 14.95", "the path's end": "Si81 5.13 12.20 12.80; O105 5.08 11.51 14.28; H109 3.68 10.61 15.01; Sb113 6.44 10.62 15.45; Cl114 3.06 9.74 15.77; Cl115 5.75 11.83 17.34; Cl116 8.34 11.98 15.03"}, "run_times": ["search for the step's paths with the learned potential PET-MAD and D3(BJ) (116 atoms): 3,604 s on 16 vCPUs (Intel Xeon).", "first guesses at the step's saddles with the learned potential PET-MAD and D3(BJ) (116 atoms): 324 s on 16 vCPUs (Intel Xeon).", "searches for saddles and their ends with a learned potential, and not DFT, 3 runs (116 atoms): 14 to 51 s each on one shared H100.", "turning groups about their bonds, with no energies: 3 s on 4 vCPUs (AMD EPYC).", "relaxations with a learned potential, and not DFT, 2 runs (114 to 116 atoms): 30 to 40 s each on one shared H100.", "checks of the proposed structures with the learned potential PET-MAD and D3(BJ), 2 runs (116 atoms): 36 to 622 s each on 8 vCPUs (AMD EPYC).", "r²SCAN+rVV10 relaxation in our DFT code, with the learned potential PET-MAD choosing the steps, 10 runs (112 to 116 atoms): 32 to 178 s each on 16 vCPUs (AMD EPYC, Intel Xeon).", "r²SCAN+rVV10 single point in our DFT code, with a search for lower electronic states, 15 runs (112 to 116 atoms): 43 to 192 s each on 16 vCPUs (AMD EPYC, AMD EPYC 9755, Intel Xeon, Intel Xeon 6975P-C).", "r²SCAN+rVV10 relaxation of a molecule in our DFT code, with the learned potential PET-MAD choosing the steps, 2 runs (2 to 4 atoms): 21 to 45 s each on 8 vCPUs (Intel Xeon).", "r²SCAN+rVV10 single point of a molecule in our DFT code, with a search for lower electronic states, 2 runs (2 to 4 atoms): 26 to 31 s each on 8 vCPUs (AMD EPYC 9755, Intel Xeon).", "r²SCAN+rVV10 search for saddles and their ends in our DFT code, with the learned potential PET-MAD choosing the steps (116 atoms): 3,366 s on 16 vCPUs (Intel Xeon).", "search for the lowest product with the learned potential PET-MAD and D3(BJ) (116 atoms): 413 s on 16 vCPUs (AMD EPYC).", "rev-vdW-DF2 single point in our DFT code, with a search for lower electronic states, 3 runs (112 to 116 atoms): 30 to 92 s each on 16 vCPUs (AMD EPYC, Intel Xeon).", "RPBE single point in our DFT code, with a search for lower electronic states, 3 runs (112 to 116 atoms): 18 to 53 s each on 16 vCPUs (AMD EPYC).", "HSE06-D3(BJ) single point in our DFT code, with a search for lower electronic states, 2 runs (114 to 116 atoms): 15 to 16 s each on one H100.", "ωB97M-V single point in our DFT code, with a search for lower electronic states, 2 runs (114 to 116 atoms): 28 to 30 s each on one H100.", "rev-vdW-DF2 single point of a molecule in our DFT code, with a search for lower electronic states, 2 runs (2 to 4 atoms): 14 to 29 s each on 8 vCPUs (AMD EPYC 9755, Intel Xeon).", "RPBE single point of a molecule in our DFT code, with a search for lower electronic states, 2 runs (2 to 4 atoms): 8 to 11 s each on 8 vCPUs (AMD EPYC 9755, Intel Xeon).", "HSE06-D3(BJ) single point of a molecule in our DFT code, with a search for lower electronic states, 2 runs (2 to 4 atoms): 10 to 35 s each on 8 vCPUs (AMD EPYC 9755, Intel Xeon).", "ωB97M-V single point of a molecule in our DFT code, with a search for lower electronic states, 2 runs (2 to 4 atoms): 57 to 73 s each on 8 vCPUs (Intel Xeon).", "HSE06-D3(BJ) single point in our DFT code, with a search for lower electronic states (112 atoms): 16 s on one H200.", "ωB97M-V single point in our DFT code, with a search for lower electronic states (112 atoms): 26 s on one H200.", "rev-vdW-DF2 single points on 5 structures in our DFT code, with a search for lower electronic states (116 atoms): 414 s on 16 vCPUs (Intel Xeon).", "RPBE single points on 5 structures in our DFT code, with a search for lower electronic states (116 atoms): 605 s on 16 vCPUs (Intel Xeon).", "HSE06-D3(BJ) single points on 5 structures in our DFT code, with a search for lower electronic states (116 atoms): 92 s on one H100.", "ωB97M-V single points on 5 structures in our DFT code, with a search for lower electronic states (116 atoms): 156 s on one H100.", "r²SCAN+rVV10 force constants by finite differences in our DFT code, 7 runs (112 to 116 atoms): 131 to 698 s each on 16 vCPUs (AMD EPYC, Intel Xeon, Intel Xeon 6975P-C).", "r²SCAN+rVV10 force constants by finite differences in our DFT code, 2 runs (2 to 4 atoms): 52 to 78 s each on 8 vCPUs (AMD EPYC 9755, Intel Xeon).", "single points of a molecule or a capped cluster in HSE06-D3(BJ), ωB97M-V, r²SCAN+rVV10, in a triple-zeta basis, in our DFT code, 9 runs (2 to 10 atoms): 3 to 15 s each on 8 vCPUs (AMD EPYC, AMD EPYC 9755).", "CCSD(T) of a molecule or a capped cluster in a triple-zeta basis, with MP2 in a quadruple-zeta one, in our DFT code, 3 runs (2 to 6 atoms): 3 to 25 s each on 8 vCPUs (AMD EPYC, AMD EPYC 9755).", "CCSD(T) of a molecule or a capped cluster in a triple-zeta basis, with MP2 in a quadruple-zeta one, in our DFT code, 6 runs (8 to 10 atoms): 34 to 67 s each on 16 vCPUs (AMD EPYC, AMD EPYC 9755, Intel Xeon, Intel Xeon 6975P-C)."]}